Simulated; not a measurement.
{"formula": "Ti2GeSi", "space_group": "Amm2", "property": "vacancy", "of": {"defect": "Ti vacancy", "site": ["Ti", "2b", 0.5, 0, 0.2858], "charge": 0}, "method": {"name": "r²SCAN supercell, relaxed in a fixed cell", "program": "dft", "known_error": "In 25 pure metals the vacancy's energy was 0.3 eV from the measured one on average and up to 1.1 eV off; no alloy or metallic compound was checked, and of magnetic compounds only two oxides, whose O vacancies were 0.3 and 0.9 eV too high."}, "notes": ["It is in a supercell of 48 atoms that repeats every 9.5 Å.", "In the compound the chemical potential of Ti is at most its element's, and wherever it is lower, the vacancy costs less by as much.", "An element's sites are numbered in the order in which the structure lists them."], "values": {"formation_energy_with_its_atom_put_in_its_element_eV": 2.45, "the_same_with_no_atom_moved_eV": 2.7, "element_as": "ω-Ti (space group P6/mmm, lower in r²SCAN than its usual form)", "change_of_net_moment_muB": 0.0}, "structure": {"cell": {"a": 3.633, "b": 3.563, "c": 9.473}, "sites": [["Ti", "2a", 0, 0, 0], ["Ti", "2b", 0.5, 0, 0.2858], ["Ge", "2a", 0, 0, 0.7285], ["Si", "2b", 0.5, 0, 0.5533]], "relaxed_in": "r²SCAN", "starting_structure": "a calculated one from the Alexandria database"}, "ground_state": {"method": "r²SCAN", "program": "dft", "energy_above_hull_meV_per_atom": 34, "magnetic_order": "none"}, "notes_on_the_results": {"notes": ["Of the sites that DFT relaxed, the cheapest is Ti2.", "Relaxing moves the nearest atoms: 3 Si by 0.01 to 0.13 Å inwards; 4 Ge by 0.11 Å inwards.", "A learned potential (PET-OMat) gave DFT its first guesses, and found no other low minimum by pushing the atoms around this vacancy. Also relaxed: Ti1, 0.28 eV higher (its largest move is Ge's 0.16 Å). That comparison is only on the relaxation's coarser k-points."]}, "run_times": {"this_property": ["The learned potential PET-OMat, relaxations of a supercell with a vacancy (47 atoms, 2 defect positions): 27 s on 16 vCPUs (Intel Xeon).", "r²SCAN relaxation in a fixed cell, 3 runs (3×3×3 k-mesh): from 26 s (48 atoms, 4 steps) to 29 s (47 atoms, 5 steps) on 16 vCPUs (AMD EPYC), summing to 84 s.", "r²SCAN single point, 7 runs (47 atoms): from 17 s (3×3×3 k-mesh) to 69 s (192 k-points) on 16 vCPUs (AMD EPYC), summing to 4.3 min.", "r²SCAN single point, 2 runs (4 atoms): 7 s (324 k-points) and 17 s (2,304 k-points) on 4 vCPUs (AMD EPYC).", "Together these used 99 vCPU-minutes.", "Its runs, timed or not, include those on the perfect crystal, but not any shared ones behind its element's energy."]}}